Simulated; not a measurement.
{"formula": "GaSb", "space_group": "F-43m", "property": "sound speeds, the Debye temperature, and rough estimates of the thermal conductivity", "method": {"name": "Christoffel's equation for sound, starting from the crystal as relaxed in optB86b-vdW", "program": "VASP 6.6.1", "run_in": "optB86b-vdW", "by_quantity": ["Debye temperature, longitudinal speed of sound, transverse speed of sound: optB86b-vdW, from the elastic constants"], "in_general": "The elastic constants, from strained cells in the ground state's own method, give the speeds and the Debye temperature. Cahill's model gives the conductivity of a glass, and Slack's formula a rough one for the crystal, with no scattering calculated and the anharmonicity guessed from Poisson's ratio. In our test on 51 measured crystals, with r²SCAN's elastic constants, Slack's was typically off by a factor of 2.6, either way. The ground state's own program gives the stresses. Our own scripts fit the elastic constants to them, and apply the published formulas."}, "structure": {"cell": {"a": 6.164}, "sites": [["Ga", "4a", 0, 0, 0], ["Sb", "4c", 0.25, 0.25, 0.25]], "relaxed_in": "optB86b-vdW", "starting_structure": "a calculated one from the Materials Project"}, "values": {"longitudinal_sound_speed_of_a_polycrystal_in_km/s": 4.0, "shear_sound_speed_of_a_polycrystal_in_km/s": 2.32, "Debye_mean_of_the_sound_speeds_in_km/s": 2.56, "highest_sound_speed_in_any_direction_in_km/s": 4.24, "lowest_sound_speed_in_any_direction_in_km/s": 1.94, "acoustic_impedance_of_a_polycrystal_in_MRayl": 21.7, "Debye_temperature_from_the_elastic_constants_in_K": 247, "least_lattice_thermal_conductivity_at_300_K_by_Cahill's_model_in_W/(m_K)": 0.48, "lattice_thermal_conductivity_at_300_K_by_Slack's_formula_in_W/(m_K)": null}, "notes_on_the_results": {"notes": ["Sound, from the elastic constants by VASP's optB86b-vdW: in a polycrystal 4.00 km/s lengthwise and 2.32 in shear, from a bulk modulus of 47.7 GPa, a shear modulus of 29.3 GPa and a density of 5.43 g/cm³. Its acoustic impedance is 21.7 MRayl.", "The three waves' speeds in km/s are 3.71, 2.62 and 2.62 along a. Over all directions they range from 1.94 to 4.24.", "Debye temperature: 247 K, from a mean speed of 2.56 km/s, which is over the single crystal's directions and weights the slowest waves most.", "Cahill's model gives 0.48 W/(m K) at 300 K for the conductivity that its lattice would have as a glass, which is roughly the least that it could have.", "In optB86b-vdW it is a metal, whose electrons carry and scatter heat, so Slack's estimate is left out."]}, "run_times": {"this_calculation": ["The learned potential PET-OMat, finite-difference Hessian to precondition DFT's relaxation, 2 runs (2 atoms): 10 s each on 4 vCPUs (AMD EPYC).", "VASP, optB86b-vdW relaxation in a fixed cell for the elastic constants, 2 runs (2 atoms, 19×19×19 k-mesh, 3 steps): 5.3 to 5.5 min each on 16 vCPUs.", "Together these used 2.9 vCPU-hours."]}}